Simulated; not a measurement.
{"formula": "CdNi(TeO3)2", "space_group": "P1", "property": "magnetic ground state among collinear orders", "method": {"name": "r²SCAN+U (U = 2.4 eV on Ni)", "program": "dft", "known_error": "On oxides and halides with a U in our tests, it told rightly whether a magnet has a net moment or is an antiferromagnet in 158 of 184, missed measured ordered moments by 0.3 μB on average, and gave an order to 10 of 11 that really have none. Its competing phases and elements may have used any of our builds. Put on one zero, their energies agreed within 0.13 meV per atom in nine of ten, but about one magnetic run in fifty ended in another state."}, "notes": ["The moments are spins alone, and a site's is that within a sphere whose radius is about 0.4 of its atom's shortest bond.", "A label such as O4 counts that element's sites, in the structure's order.", "The values with spin–orbit coupling rest on a further run, with no atom moved and the spins started along c. All the others leave it out.", "In our tests on oxides of divalent Mn or Ni, the gap in r²SCAN with a U was mostly too narrow, by up to 1.8 eV."], "caution": "Some of these results are doubtful; see the notes after them.", "structure": {"cell": {"a": 5.268, "b": 5.612, "c": 5.929, "alpha": 118.39, "beta": 91.36, "gamma": 112.64}, "sites": [["Cd", "1a", 0, 0, 0], ["Ni", "1a", 0.5722, 0.1037, 0.5757], ["Te", "1a", 0.2328, 0.4571, 0.6608], ["Te", "1a", 0.7145, 0.4746, 0.1948], ["O", "1a", 0.2225, 0.0902, 0.3931], ["O", "1a", 0.4296, 0.1011, 0.9095], ["O", "1a", 0.4712, 0.6315, 0.3813], ["O", "1a", 0.6136, 0.5568, 0.8341], ["O", "1a", 0.7909, 0.2498, 0.3393], ["O", "1a", 0.9647, 0.2389, 0.7982]], "relaxed_in": "r²SCAN+U (U = 2.4 eV on Ni)", "starting_structure": "a calculated one from the Alexandria database"}, "values": {"magnetic_order": "antiferromagnetic", "kind_of_order_is_decided_in_this_method": true, "net_moment_μB_per_formula_unit": 0.0, "site_moments_μB": {"Ni": [1.71, -1.71], "O4": [0.04, -0.04], "O6": [0.03, -0.03]}, "with_spin_orbit": {"sizes_of_spin_moments_μB": {"Ni": 1.71}}, "without_it_on_the_same_k_points": {"sizes_of_spin_moments_μB": {"Ni": 1.71}}, "list_of_orders": [{"order": "the ground state's order (spins opposed in all of the Ni–Ni pairs at 5.27 Å, all at 5.61 Å, half at 5.92 Å and none at 6.21 Å)", "energy_meV_per_magnetic_atom": -1.8}, {"order": "spins opposed in all of the Ni–Ni pairs at 5.27 Å, none at 5.61 Å, all at 5.92 Å and none at 6.21 Å", "energy_meV_per_magnetic_atom": -1.7}, {"order": "spins opposed in all of the Ni–Ni pairs at 5.27 Å, none at 5.61 Å, none at 5.92 Å and all at 6.21 Å", "energy_meV_per_magnetic_atom": -1.4}, {"order": "spins opposed in none of the Ni–Ni pairs at 5.27 Å, all at 5.61 Å, half at 5.92 Å and all at 6.21 Å", "energy_meV_per_magnetic_atom": -1.0}, {"order": "parallel spins", "energy_meV_per_magnetic_atom": 0}]}, "ground_state": {"method": "r²SCAN+U", "program": "dft", "energy_above_hull_meV_per_atom": 96}, "notes_on_the_results": {"notes": ["By their coarse meshes of k-points, the list's energies can be several meV off.", "Spins are opposed in all of the Ni–Ni pairs at 5.27 Å and in all at 5.61 Å. The spins form alternating (1 −1 0) layers, 4.3 Å apart.", "This is the lowest state found from nine collinear starts. The list's distances and energies, per Ni, are from rougher runs with fewer k-points, on the structure relaxed from parallel spins. With the full k-points, and relaxed only where that promised a gain, this state lies 1.8 meV per Ni below parallel spins. Relaxing this order promised next to no gain, so its structure is the one to which the parallel start relaxed. The list leaves out further states, from −0.8 up."]}}